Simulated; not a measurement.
{"series": "Core levels of the products of the adsorption of CFx on bare C54-TiSi₂(001)", "what_changes": "the number of F", "about": "These values are gathered from the members' own records, and the series may have further members that aren't given here. A pair of members is compared in the methods that have both. The methods disagree on it if two put it in opposite orders, each by more than any stated margin, and it's otherwise too close to tell if one is within that margin. Signs are counted likewise. A percentage is null where the mean size is within the margin. Agreement between methods doesn't show that they're right.", "quantities": [{"quantity": "F 1s binding energy from the Fermi level, in eV", "methods_and_checks": ["Plane-wave PAW DFT in VASP 6.6.1, as the difference of total energies with and without a core hole, corrected on a surface for the hole's periodic images. Each functional takes the same structure, which r²SCAN+rVV10 in our DFT code relaxed, mostly from a learned potential's proposal. Each element's binding energies are tied to one measured line, so the functionals' agreement on their size shows little, and it's their changes between members that test them. The runs have a frozen core, and on our test molecules r²SCAN's 2p shifts of Al, Si, P and S were on average 6 to 7% larger than all-electron PySCF's, by up to 0.6 eV, and some metals' were off by as large a share or more. A small shift whose initial- and final-state parts nearly cancel can be off by a larger one. A member with unlike atoms of an element gives the sort that its note names. Unless the quantity names an element, that atom can be of another element from one member to the next, as the one that binds comes first. Outside metals each face has its own zero, its vacuum level, so a change of binding energy between faces includes that of their potentials, and spectra wouldn't show it as it stands. Members can differ in their site and coverage, and their own records have the known errors."], "members": [{"member": "CF", "note": "1s of F, bonded to Ti of the surface; its sort is unchecked against measurements", "r²SCAN": 683.74, "RPBE": 683.7, "PBEsol": 683.8}, {"member": "CF2", "note": "1s of F, bonded to Ti of the surface; its sort is unchecked against measurements", "r²SCAN": 683.78, "RPBE": 683.74, "PBEsol": 683.83}], "agreement": {"margin": 0.1, "all methods": {"on_each_member's_sign": {"agree": 2, "disagree": 0}, "on_each_pair's_order": {"agree": 0, "disagree": 0, "too_close_to_tell": 1}}, "RPBE against r²SCAN": {"on_each_member's_sign": {"agree": 2, "disagree": 0}, "on_each_pair's_order": {"agree": 0, "disagree": 0, "too_close_to_tell": 1}, "mean_difference": -0.04, "mean_absolute_difference_as_percent_of_the_mean_size": 0.0, "mean_absolute_difference_in_changes_between_members_as_percent_of_their_mean_size": null}, "PBEsol against r²SCAN": {"on_each_member's_sign": {"agree": 2, "disagree": 0}, "on_each_pair's_order": {"agree": 0, "disagree": 0, "too_close_to_tell": 1}, "mean_difference": 0.055, "mean_absolute_difference_as_percent_of_the_mean_size": 0.0, "mean_absolute_difference_in_changes_between_members_as_percent_of_their_mean_size": null}}}, {"quantity": "C 1s binding energy from the Fermi level, in eV", "methods_and_checks": ["Plane-wave PAW DFT in VASP 6.6.1, as the difference of total energies with and without a core hole, corrected on a surface for the hole's periodic images. Each functional takes the same structure, which r²SCAN+rVV10 in our DFT code relaxed, mostly from a learned potential's proposal. Each element's binding energies are tied to one measured line, so the functionals' agreement on their size shows little, and it's their changes between members that test them. The runs have a frozen core, and on our test molecules r²SCAN's 2p shifts of Al, Si, P and S were on average 6 to 7% larger than all-electron PySCF's, by up to 0.6 eV, and some metals' were off by as large a share or more. A small shift whose initial- and final-state parts nearly cancel can be off by a larger one. A member with unlike atoms of an element gives the sort that its note names. Unless the quantity names an element, that atom can be of another element from one member to the next, as the one that binds comes first. Outside metals each face has its own zero, its vacuum level, so a change of binding energy between faces includes that of their potentials, and spectra wouldn't show it as it stands. Members can differ in their site and coverage, and their own records have the known errors."], "members": [{"member": "CF", "note": "1s of C, bonded to 2 Si and 3 Ti of the surface; its sort is unchecked against measurements", "r²SCAN": 282.64, "RPBE": 282.72, "PBEsol": 282.95}, {"member": "CF2", "note": "1s of C in CF, bonded to F, and to 2 Si and 2 Ti of the surface; its sort is unchecked against measurements", "r²SCAN": 284.72, "RPBE": 284.73, "PBEsol": 284.94}], "agreement": {"margin": 0.1, "all methods": {"on_each_member's_sign": {"agree": 2, "disagree": 0}, "on_each_pair's_order": {"agree": 1, "disagree": 0}}, "RPBE against r²SCAN": {"on_each_member's_sign": {"agree": 2, "disagree": 0}, "on_each_pair's_order": {"agree": 1, "disagree": 0}, "mean_difference": 0.045, "mean_absolute_difference_as_percent_of_the_mean_size": 0.0, "mean_absolute_difference_in_changes_between_members_as_percent_of_their_mean_size": 3.4}, "PBEsol against r²SCAN": {"on_each_member's_sign": {"agree": 2, "disagree": 0}, "on_each_pair's_order": {"agree": 1, "disagree": 0}, "mean_difference": 0.265, "mean_absolute_difference_as_percent_of_the_mean_size": 0.1, "mean_absolute_difference_in_changes_between_members_as_percent_of_their_mean_size": 4.3}}}, {"quantity": "shift from the substrate's own line, of a surface atom that the species has changed, in eV", "methods_and_checks": ["Plane-wave PAW DFT in VASP 6.6.1, as the difference of total energies with and without a core hole, corrected on a surface for the hole's periodic images. Each functional takes the same structure, which r²SCAN+rVV10 in our DFT code relaxed, mostly from a learned potential's proposal. Each element's binding energies are tied to one measured line, so the functionals' agreement on their size shows little, and it's their changes between members that test them. The runs have a frozen core, and on our test molecules r²SCAN's 2p shifts of Al, Si, P and S were on average 6 to 7% larger than all-electron PySCF's, by up to 0.6 eV, and some metals' were off by as large a share or more. A small shift whose initial- and final-state parts nearly cancel can be off by a larger one. A member with unlike atoms of an element gives the sort that its note names. Unless the quantity names an element, that atom can be of another element from one member to the next, as the one that binds comes first. Outside metals each face has its own zero, its vacuum level, so a change of binding energy between faces includes that of their potentials, and spectra wouldn't show it as it stands. Members can differ in their site and coverage, and their own records have the known errors."], "members": [{"member": "CF", "note": "2p3/2 of surface Ti bonded to 8 Si, and to F of the species; its sort is unchecked against measurements", "r²SCAN": 1.14, "RPBE": 1.06, "PBEsol": 1.06}, {"member": "CF2", "note": "2p3/2 of surface Ti bonded to 8 Si, and to F of the species; its sort is unchecked against measurements", "r²SCAN": 1.22, "RPBE": 1.14, "PBEsol": 1.13}], "agreement": {"margin": 0.1, "all methods": {"on_each_member's_sign": {"agree": 2, "disagree": 0}, "on_each_pair's_order": {"agree": 0, "disagree": 0, "too_close_to_tell": 1}}, "RPBE against r²SCAN": {"on_each_member's_sign": {"agree": 2, "disagree": 0}, "on_each_pair's_order": {"agree": 0, "disagree": 0, "too_close_to_tell": 1}, "mean_difference": -0.08, "mean_absolute_difference_as_percent_of_the_mean_size": 6.8, "mean_absolute_difference_in_changes_between_members_as_percent_of_their_mean_size": null}, "PBEsol against r²SCAN": {"on_each_member's_sign": {"agree": 2, "disagree": 0}, "on_each_pair's_order": {"agree": 0, "disagree": 0, "too_close_to_tell": 1}, "mean_difference": -0.085, "mean_absolute_difference_as_percent_of_the_mean_size": 7.2, "mean_absolute_difference_in_changes_between_members_as_percent_of_their_mean_size": null}}}]}